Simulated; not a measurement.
{"formula": "ThVO4F", "space_group": "C2/m", "property": "refractive index and optical absorption", "method": {"name": "r²SCAN by independent particles, moved to HSE06's gap, without excitons, local fields, phonons or spin–orbit coupling", "program": "dft", "known_error": "In our tests on 54 crystals with direct gaps over 1.2 eV, it missed the refractive index measured below the gap by 3% on average, while Abbe numbers were about a quarter too high, and absorption near the edge was often only half the measured."}, "notes": ["The onsets share the error of HSE06's gap. In our tests on 35 oxides of early transition metals to which it gave over 4 eV, HSE06's gap was always wider than the measured one, mostly an edge of absorption, by 1.0 eV on average.", "Coordinates of k are in the reciprocal axes of the conventional cell.", "The remaining notes are on the crystal's structure and ground state.", "In our tests on thirteen oxides of pentavalent V, the gap in r²SCAN was from 13% narrower than the measured one to 30% wider, and more often wider."], "structure": {"cell": {"a": 9.615, "b": 7.318, "c": 6.861, "beta": 107.17}, "sites": [["Th", "4i", 0.2176, 0, 0.1191], ["V", "4i", 0.3498, 0, 0.7196], ["O", "4i", 0.2587, 0, 0.4704], ["O", "4i", 0.4696, 0, 0.2428], ["O", "8j", 0.2003, 0.3197, 0.1498], ["F", "4i", 0.0155, 0, 0.8261]], "relaxed_in": "r²SCAN", "starting_structure": "a calculated one from the Alexandria database"}, "values": {"refractive_index_at_long_wavelengths": 1.89, "electronic_permittivity": 3.58, "refractive_index_at_589_nm": 1.94, "refractive_index_at_589_nm_by_polarisation": {"along b": 1.87, "nearly perpendicular to the bc plane": 1.96, "at 6° from c": 1.99}, "birefringence_at_long_wavelengths": 0.106, "birefringence_at_589_nm": 0.116, "abbe_number": 28, "onset_of_direct_absorption_at_1_per_μm_eV": 4.9, "onset_above_band_gap_eV": 0.26, "onset_of_direct_absorption_at_10_per_μm_eV": 5.2, "direct_absorption_at_589_nm_per_μm": 0, "efficiency_of_an_ideal_solar_cell_0.5_μm_thick_by_direct_absorption_percent": 0.0}, "ground_state": {"method": "r²SCAN", "program": "dft", "energy_above_hull_meV_per_atom": 0, "magnetic_order": "none"}, "notes_on_the_results": {"notes": ["Every transition is moved up by 1.18 eV, which makes the least direct gap 4.85 eV, as in HSE06. The band gap in HSE06 is 4.65 eV, and without phonons nothing is absorbed between the two.", "The transition across r²SCAN's least direct gap, at a point near k = (0, 0, 0.2), is weak: its Kane energy 2|p|²/m is 0.07 eV, as a mean over polarisations. The first transition at that point whose mean Kane energy is 1 eV or more lies 0.60 eV higher.", "Some polarisation reaches 1 per μm at 4.85 eV, and at 5.03 eV all of them do, a spread of 0.18 eV. The first polarisation lies along b and the last along c, 90° apart.", "Up to 12 eV, the mean ε₂, smoothed by 0.1 eV, has peaks of 4.1 at 5.7 eV, 4.1 at 6.7 eV and 4.7 at 8.1 eV."]}, "run_times": {"this_property": ["HSE06 single point with band energies (14 atoms, 3×3×3 k-mesh, bands at 7 k-points): 34 s on 16 vCPUs (Intel Xeon).", "r²SCAN single point with independent-particle optics (14 atoms, 84 k-points, 138 bands, k·p interpolation between the k-points): 64 s on 4 vCPUs (AMD EPYC).", "r²SCAN single point with independent-particle optics (14 atoms, 84 k-points, 1 k-point for the optics, 61 empty bands): 36 s on 4 vCPUs (Intel Xeon).", "Together these used 16 vCPU-minutes."]}}